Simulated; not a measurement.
{"formula": "Sn2GeSe3", "space_group": "Immm", "property": "relaxed structure and formation energy", "method": {"name": "r²SCAN+rVV10", "program": "dft", "known_error": "On compounds with a large volume per atom in our tests, it missed measured formation enthalpies by 0.06 eV per atom and volumes by 1.7% on average. Its competing phases and elements may have used any of our builds. Put on one zero, their energies agreed within 0.13 meV per atom in nine of ten, but about one magnetic run in fifty ended in another state."}, "notes": ["A learned potential took the relaxation's first steps, and DFT finished it. No distortion of lower symmetry was looked for, except any that an order of spins or orbitals brings, so the crystal may be unstable against one.", "The values with spin–orbit coupling rest on a further run, with no atom moved. All the others leave it out.", "The hull is built from a list of measured and predicted phases of these elements, in the same method. Most of those were relaxed by a learned potential and then loosely by DFT, which in a few left the potential's cell as it was.", "A label such as Se1 counts that element's sites, in the structure's order.", "The formation energy is relative to grey Sn, diamond Ge and trigonal Se.", "Our list of phases has no other structure of this formula, so none was compared.", "Its two gaps alone don't show whether spin–orbit coupling has inverted the bands."], "caution": "Some of these results are doubtful; see the notes after them.", "structure": {"cell": {"a": 4.129, "b": 5.872, "c": 12.451}, "sites": [["Sn", "4i", 0, 0, 0.332], ["Ge", "2a", 0, 0, 0], ["Se", "2d", 0.5, 0, 0.5], ["Se", "4j", 0.5, 0, 0.1558]], "relaxed_in": "r²SCAN+rVV10", "before_relaxation": {"source": "a calculated one from the Alexandria database", "space_group": "Immm", "cell": {"a": 4.176, "b": 5.939, "c": 12.629}, "sites": [["Sn", "4i", 0, 0, 0.3321], ["Ge", "2a", 0, 0, 0], ["Se", "2d", 0.5, 0, 0.5], ["Se", "4j", 0.5, 0, 0.1553]]}}, "values": {"formation_energy_eV_per_atom": -0.332, "energy_above_hull_meV_per_atom": 67, "cohesive_energy_eV_per_atom": 3.52, "band_gap_eV": 0.0, "states_at_fermi_level_per_eV_per_atom": 0.017, "unenhanced_sommerfeld_coefficient_mJ_per_K2_per_mol_of_atoms": 0.04, "density_g_per_cm3": 6.02, "volume_Å3_per_atom": 25.15, "magnetic_order": "none", "formation_energy_with_spin_orbit_eV_per_atom": -0.325, "band_gap_with_spin_orbit_eV": 0.06, "dimensions_of_bonding": 3, "is_polar": false, "nearest_neighbours_Å": {"Ge–Se": 2.83, "Sn–Se": 2.94}, "neighbours": {"Sn": "6 Se (4 at 2.94 and 2 at 3.01 Å) [SnSe₆ octahedron]", "Ge": "6 Se (4 at 2.83 and 2 at 2.94 Å) [GeSe₆ octahedron, angles 86 to 94°]", "Se1": "2 Ge at 2.94 Å and 4 Sn at 2.94 Å", "Se2": "2 Ge at 2.83 Å and 4 Sn (2 at 2.94 and 2 at 3.01 Å)"}, "lowest_mixture_of_other_formulas": [{"formula": "SnSe", "space_group": "Pnma", "share_of_atoms": 0.667, "formation_energy_eV_per_atom": -0.478, "structure_is_from": "the Materials Project"}, {"formula": "GeSe", "space_group": "R-3m", "share_of_atoms": 0.333, "formation_energy_eV_per_atom": -0.242, "structure_is_from": "Alexandria"}], "energy_above_that_mixture_meV_per_atom": 67}, "notes_on_the_results": {"notes": ["The states at the Fermi level are averaged over about 0.1 eV. The mesh of k-points doesn't resolve so few, so they and the Sommerfeld coefficient are only rough.", "Through its 6 Se, Sn shares edges with 7 Sn and 5 Ge, and corners with 4 Sn (Sn–Se–Sn 174 to 180°) and 2 Ge. Through its 6 Se, Ge shares edges with 10 Sn and 2 Ge, and corners with 4 Sn and 2 Ge (Ge–Se–Ge 180°).", "The GeSe in the mixture lies 29 meV per atom below a measured form, which is in space group Pnma (COD 1528768).", "No moments survive from a start with parallel spins.", "It has no gap, as the valence and conduction bands overlap, by at least 0.07 eV.", "Its bands, in r²SCAN+rVV10, touch or overlap only slightly, and that functional can close a real gap."]}, "run_times": {"relaxation_and_ground_state": ["The learned potential PET-MAD, first guess at the structure, which DFT may not use (6 atoms): 13 s on 4 vCPUs (Intel Xeon).", "r²SCAN+rVV10 single point, 2 runs (6 atoms): 6 s (64 k-points, spin-polarised) and 14 s (243 k-points) on 4 vCPUs (AMD EPYC).", "r²SCAN+rVV10 relaxation (6 atoms, 135 k-points, 6 steps): 16 s on 4 vCPUs (AMD EPYC).", "r²SCAN+rVV10 single point with band energies, 2 runs (6 atoms, 144 k-points): 9 s (bands at 164 k-points) and 20 s (bands at 770 k-points) on 16 vCPUs (AMD EPYC).", "r²SCAN+rVV10 single point with band energies, 3 runs (6 atoms, 144 k-points): from 10 s (bands at 51 k-points) to 11 s (bands at 70 k-points) on 4 vCPUs (AMD EPYC), summing to 31 s.", "r²SCAN+rVV10 single point with density of states (6 atoms, 135 k-points, 1,080-point k-mesh for the density of states): 9 s on 16 vCPUs (AMD EPYC).", "r²SCAN+rVV10+SOC single point with density of states (6 atoms, 135 k-points, 1,080-point k-mesh for the density of states): 17 s on 16 vCPUs (AMD EPYC).", "r²SCAN+rVV10+SOC single point with band energies, 2 runs (6 atoms, 135 k-points): 10 s (bands at 11 k-points) and 26 s (with a search for the band edges over many further k-points) on 16 vCPUs (AMD EPYC).", "Together these used 30 vCPU-minutes."]}}